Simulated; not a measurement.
{"material": "amorphous SiO₂/largely crystalline HfO₂ with an oxide layer of 75% Lu and 25% Zr", "family": "dipole layers between amorphous silica and largely crystalline hafnia", "design": {"dopant": "Lu", "codopant": "Zr", "share": 25}, "added_cations_1e14_per_cm2": {"Lu": 5.44, "Zr": 1.81}, "method": "Learned potentials made this structure. NEP89 quenched the two films, and PET-MAD relaxed them, and then, with every mass set to 25 u, melted the middle of the stack at 5000 K, held it at 3200 K for 4.5 ps, cooled it to 1400 K in 9 ps and then to 100 K, and relaxed it. r²SCAN at 500 eV (PAW, Γ point, dipole correction) then relaxed it for up to 12 steps, towards 0.12 eV/Å. Atoms tagged 0 stayed where the potentials put them, and those tagged 2 moved as one body. The undoped stacks' and crystalline oxides' values were calculated beforehand in the DFT code, with the same PAW files. A threshold shift is the vacuum step of a blank, which is the same stack with a layer of HfO₂, less this stack's.", "check_against_measurements": "This method missed its check: for six elements, differences between mean shifts were 0.32 V off, where 0.25 was allowed and predicting no change gives 0.44. That supports a large change's direction, and not its size. The other quantities are unchecked. No measured shift was compared for Lu. No measured shift was compared for Zr.", "limits": "There is no silicon channel, gate metal or fixed charge, and the layer was put at the interface by hand. The potentials have no explicit long-range electrostatics. PET-MAD's energies favour large dipoles more than r²SCAN's do, so it probably exaggerates differences between layers. The slab's free faces can set its gap. The melt's height is fixed by an assumed volume for each oxide, which the added thickness mostly repeats.", "note": "This is one small glass. Its step scatters from glass to glass by 0.6 to 1.2 V, depending on the layer, so only the mean of many is a prediction. A state's shares are as the DFT code divides it among the atoms, and another division would give other shares.", "zero_of_the_shifts": "The blank only adds HfO₂ to HfO₂, which should shift nothing, yet its vacuum step lies 0.26 ± 0.05 V from that of the stack with no layer, for an unknown cause. So the zero of these shifts is unsure by about that much, and those from the blank were mostly more negative than the measured ones. This layer's mean shift is negative from the blank and positive from the stack with no layer, so the calculation doesn't show which way it moves a threshold.", "threshold_shift_of_all_cells_V": {"mean": -0.255, "standard_error": 0.071, "cells": 127, "mean_from_the_stack_with_no_layer": 0.009}, "r2SCAN": {"vacuum_step_hafnia_less_silica_eV": -1.006, "slab_gap_eV": 4.285, "highest_filled_state_shares": {"Si": 0.0, "O": 0.95, "Hf": 0.04, "Lu": 0.01, "Zr": 0.0}, "lowest_empty_state_shares": {"Si": 0.01, "O": 0.44, "Hf": 0.41, "Lu": 0.03, "Zr": 0.11}, "threshold_shift_V": -1.015, "largest_force_left_eV_per_angstrom": 0.104, "dopants": {"Lu": {"effective_coordination_number": 5.85, "oxygen_bond_angstrom": 2.246, "share_of_its_oxygens_on_Si": 0.44, "share_of_its_oxygens_on_Hf": 0.72}, "Zr": {"effective_coordination_number": 4.61, "oxygen_bond_angstrom": 2.039, "share_of_its_oxygens_on_Si": 0.64, "share_of_its_oxygens_on_Hf": 0.36}}, "Si_O_Si_bridges": 38, "oxygens_on_one_Si": 20, "O_O_bonds": 0}, "structure_from_the_learned_potentials": {"cell_angstrom": [10.5, 10.5, 29.0], "elements": "Si O O Si O O Si O O O O O O O O O O O Si Si O Si O O O O Si Si O O Si O O Si Si O Si O Si Si O O O O Si Si O O O O O O O Si Si O O O Si Si Si O O Si O O O Si O O O Si O Hf Hf O Hf O O O Hf O O Hf O O O O O O Hf Hf Hf O O O O Hf O Hf Hf O O Hf Hf O O Hf O Hf Hf O Hf O Hf O Hf O O O O O Hf O O Hf O O O Hf O O O O O O O O O O O Hf O Hf O O Lu Lu O O O Zr Lu O Zr O Lu O O O Lu O Lu O O", "tags": "110110010111001001101111011001000100010100000111100100100011011010001010111222122112212221121211222211121221122221121111221122121121211221221112111111111111111111111", "positions_angstrom": [[6.278, 0.06, 14.536], [3.362, 6.823, 9.794], [6.627, 9.704, 5.466], [9.325, 0.365, 10.865], [8.606, 9.864, 17.303], [6.718, 4.893, 7.66], [4.509, 2.993, 8.373], [5.864, 2.984, 9.29], [7.6, 8.615, 7.758], [2.46, 10.013, 15.625], [0.038, 2.244, 13.167], [1.578, 6.644, 11.798], [5.556, 5.339, 5.323], [1.045, 4.351, 5.984], [4.139, 10.043, 10.025], [8.348, 3.036, 8.323], [1.243, 9.675, 5.597], [7.763, 4.804, 10.119], [0.837, 3.54, 12.644], [0.204, 8.68, 6.373], [6.022, 0.218, 16.15], [5.425, 6.085, 12.304], [3.531, 0.583, 12.545], [8.42, 1.561, 15.589], [4.457, 6.346, 7.442], [8.858, 9.701, 9.846], [2.869, 7.377, 11.218], [7.862, 9.688, 6.543], [9.864, 2.401, 6.286], [1.043, 3.46, 11.015], [4.021, 10.445, 8.483], [7.293, 3.114, 5.875], [2.915, 6.08, 5.35], [0.948, 2.315, 9.845], [3.371, 5.82, 8.505], [4.822, 3.277, 6.794], [7.117, 3.914, 8.904], [10.119, 10.203, 12.145], [1.555, 5.878, 6.239], [8.032, 6.326, 10.667], [3.652, 4.265, 8.923], [3.831, 10.454, 5.362], [1.917, 5.953, 7.82], [3.85, 1.557, 8.572], [6.113, 4.17, 6.321], [3.01, 0.059, 11.117], [4.125, 7.176, 12.282], [6.066, 6.417, 13.802], [5.176, 3.935, 15.159], [1.891, 1.73, 6.215], [5.171, 9.845, 7.501], [2.039, 1.136, 10.35], [8.015, 0.734, 7.031], [0.844, 2.901, 6.72], [0.953, 9.368, 15.442], [9.223, 9.119, 5.865], [2.683, 10.059, 7.647], [0.941, 3.118, 8.333], [9.307, 0.681, 16.633], [9.025, 8.56, 8.729], [2.395, 0.167, 6.16], [2.514, 8.986, 11.504], [6.514, 6.709, 11.232], [8.362, 2.306, 6.852], [8.185, 1.144, 11.75], [4.749, 7.971, 5.443], [0.517, 7.113, 5.982], [4.431, 6.442, 5.828], [8.768, 7.118, 9.42], [0.293, 8.938, 7.98], [10.086, 1.46, 9.935], [5.069, 9.499, 5.902], [7.902, 5.008, 19.383], [6.006, 1.683, 19.559], [6.473, 9.277, 17.636], [3.636, 9.055, 21.858], [4.753, 7.307, 22.147], [6.118, 0.304, 23.619], [2.415, 4.582, 19.581], [3.634, 5.56, 21.858], [4.751, 0.306, 22.144], [10.337, 3.575, 19.797], [2.274, 2.483, 17.83], [7.417, 9.049, 23.247], [3.636, 2.058, 21.856], [10.047, 7.322, 20.043], [8.886, 5.553, 21.858], [6.162, 2.05, 21.66], [8.561, 0.3, 23.669], [1.079, 8.561, 14.024], [0.115, 6.779, 13.119], [2.168, 9.054, 23.251], [0.867, 5.85, 19.472], [3.312, 3.808, 23.67], [1.158, 5.914, 15.056], [2.287, 3.593, 13.449], [8.561, 3.798, 23.668], [4.751, 3.808, 22.144], [8.566, 7.302, 23.675], [7.413, 2.049, 23.245], [3.331, 0.796, 17.119], [7.204, 7.765, 18.839], [3.048, 5.002, 16.765], [2.165, 2.056, 23.246], [3.412, 9.014, 19.538], [0.869, 3.806, 23.62], [8.888, 9.049, 21.858], [0.821, 1.706, 19.354], [5.288, 5.394, 17.962], [10.005, 7.301, 22.15], [10.001, 3.801, 22.145], [0.916, 9.045, 21.667], [7.416, 5.55, 23.247], [0.259, 3.319, 15.799], [7.328, 7.862, 14.369], [3.317, 7.308, 23.677], [8.878, 3.802, 18.287], [7.987, 4.276, 16.486], [10.366, 0.095, 15.438], [4.675, 7.448, 20.032], [6.164, 9.048, 21.663], [6.124, 7.302, 23.621], [3.791, 3.931, 18.451], [2.145, 0.093, 18.739], [6.119, 3.804, 23.619], [2.165, 5.556, 23.25], [10.093, 0.301, 20.042], [0.912, 2.05, 21.662], [5.075, 3.64, 20.001], [2.018, 6.865, 16.598], [6.164, 5.551, 21.662], [10.474, 5.431, 17.696], [0.914, 5.55, 21.665], [6.591, 7.721, 16.145], [7.403, 2.447, 18.33], [3.312, 0.307, 23.669], [8.885, 2.049, 21.855], [6.981, 10.424, 19.203], [0.874, 7.301, 23.626], [0.87, 0.306, 23.62], [4.407, 9.421, 17.841], [6.293, 6.105, 19.519], [4.852, 2.06, 17.837], [10.002, 0.3, 22.145], [6.139, 1.563, 13.999], [2.165, 7.307, 18.716], [9.706, 5.116, 15.583], [8.928, 9.078, 19.477], [3.549, 7.418, 15.489], [9.075, 7.0, 14.584], [0.652, 8.349, 16.632], [2.091, 3.583, 15.567], [5.105, 5.93, 15.861], [10.403, 4.776, 13.159], [9.164, 0.913, 13.488], [9.0, 6.711, 11.912], [4.442, 2.833, 13.416], [10.019, 1.644, 17.761], [4.994, 4.559, 12.251], [3.323, 1.972, 15.446], [6.553, 2.608, 16.203], [7.778, 9.874, 14.217], [3.355, 9.027, 13.796], [5.445, 9.29, 13.982], [4.516, 0.274, 20.086]]}, "structure_after_r2SCAN": {"cell_angstrom": [10.5, 10.5, 29.0], "elements": "Si O O Si O O Si O O O O O O O O O O O Si Si O Si O O O O Si Si O O Si O O Si Si O Si O Si Si O O O O Si Si O O O O O O O Si Si O O O Si Si Si O O Si O O O Si O O O Si O Hf Hf O Hf O O O Hf O O Hf O O O O O O Hf Hf Hf O O O O Hf O Hf Hf O O Hf Hf O O Hf O Hf Hf O Hf O Hf O Hf O O O O O Hf O O Hf O O O Hf O O O O O O O O O O O Hf O Hf O O Lu Lu O O O Zr Lu O Zr O Lu O O O Lu O Lu O O", "tags": "110110010111001001101111011001000100010100000111100100100011011010001010111222122112212221121211222211121221122221121111221122121121211221221112111111111111111111111", "positions_angstrom": [[6.23, -0.077, 14.186], [3.353, 6.875, 9.724], [6.627, 9.704, 5.466], [9.287, 0.364, 10.733], [8.567, 9.705, 16.964], [6.718, 4.893, 7.66], [4.509, 2.993, 8.373], [5.87, 2.971, 9.27], [7.6, 8.615, 7.758], [2.418, 9.926, 15.372], [-0.099, 2.261, 12.98], [1.295, 6.705, 11.469], [5.556, 5.339, 5.323], [1.045, 4.351, 5.984], [4.144, 10.041, 10.015], [8.348, 3.036, 8.323], [1.243, 9.675, 5.597], [7.731, 4.804, 10.135], [0.73, 3.544, 12.5], [0.204, 8.68, 6.373], [5.907, 0.049, 15.795], [5.205, 5.984, 12.05], [3.473, 0.574, 12.463], [8.347, 1.424, 15.347], [4.457, 6.346, 7.442], [8.796, 9.689, 9.764], [2.683, 7.368, 11.087], [7.862, 9.688, 6.543], [9.864, 2.401, 6.286], [1.006, 3.46, 10.897], [4.021, 10.445, 8.483], [7.293, 3.114, 5.875], [2.915, 6.08, 5.35], [0.918, 2.285, 9.782], [3.371, 5.82, 8.505], [4.822, 3.277, 6.794], [7.117, 3.914, 8.904], [10.068, 10.203, 12.012], [1.555, 5.878, 6.239], [7.823, 6.37, 10.612], [3.652, 4.265, 8.923], [3.831, 10.454, 5.362], [1.917, 5.953, 7.82], [3.85, 1.557, 8.572], [6.113, 4.17, 6.321], [2.958, 0.045, 11.046], [3.868, 7.029, 12.201], [5.969, 6.272, 13.478], [5.134, 3.827, 14.855], [1.891, 1.73, 6.215], [5.171, 9.845, 7.501], [2.001, 1.109, 10.276], [8.015, 0.734, 7.031], [0.844, 2.901, 6.72], [0.911, 9.298, 15.209], [9.223, 9.119, 5.865], [2.683, 10.059, 7.647], [0.941, 3.118, 8.333], [9.259, 0.541, 16.358], [9.016, 8.525, 8.708], [2.395, 0.167, 6.16], [2.443, 8.982, 11.393], [6.218, 6.669, 10.926], [8.362, 2.306, 6.852], [8.116, 1.144, 11.555], [4.749, 7.971, 5.443], [0.517, 7.113, 5.982], [4.431, 6.442, 5.828], [8.742, 7.102, 9.447], [0.293, 8.938, 7.98], [10.067, 1.422, 9.791], [5.069, 9.499, 5.902], [7.903, 4.806, 19.012], [6.011, 1.477, 19.197], [6.446, 9.06, 17.222], [3.628, 8.862, 21.474], [4.745, 7.114, 21.763], [6.11, 0.111, 23.235], [2.416, 4.387, 19.225], [3.626, 5.367, 21.474], [4.743, 0.112, 21.76], [10.34, 3.431, 19.435], [2.266, 2.324, 17.458], [7.409, 8.856, 22.864], [3.628, 1.864, 21.472], [10.02, 7.119, 19.67], [8.878, 5.36, 21.475], [6.154, 1.856, 21.277], [8.553, 0.106, 23.286], [1.024, 8.513, 13.784], [0.025, 6.805, 13.003], [2.16, 8.861, 22.868], [0.846, 5.638, 19.134], [3.304, 3.614, 23.287], [1.033, 5.97, 14.706], [2.175, 3.548, 13.302], [8.553, 3.605, 23.284], [4.743, 3.615, 21.76], [8.558, 7.108, 23.292], [7.405, 1.856, 22.861], [3.371, 0.62, 16.816], [7.19, 7.548, 18.424], [2.976, 4.878, 16.43], [2.157, 1.863, 22.863], [3.395, 8.805, 19.191], [0.861, 3.613, 23.236], [8.88, 8.856, 21.474], [0.824, 1.509, 19.022], [5.275, 5.23, 17.59], [9.997, 7.108, 21.766], [9.993, 3.608, 21.761], [0.908, 8.851, 21.283], [7.408, 5.357, 22.864], [0.178, 3.221, 15.534], [7.338, 7.723, 13.866], [3.309, 7.115, 23.294], [8.875, 3.589, 17.919], [7.934, 4.136, 16.162], [10.33, 0.016, 15.168], [4.672, 7.254, 19.655], [6.156, 8.854, 21.279], [6.116, 7.108, 23.237], [3.803, 3.786, 18.097], [2.148, -0.051, 18.417], [6.111, 3.611, 23.235], [2.157, 5.363, 22.866], [10.079, 0.107, 19.665], [0.904, 1.856, 21.279], [5.08, 3.481, 19.634], [1.94, 6.735, 16.31], [6.155, 5.358, 21.278], [10.497, 5.311, 17.33], [0.906, 5.357, 21.281], [6.536, 7.608, 15.688], [7.41, 2.257, 17.987], [3.304, 0.114, 23.285], [8.877, 1.855, 21.471], [6.93, 10.218, 18.819], [0.866, 7.107, 23.242], [0.862, 0.113, 23.236], [4.387, 9.221, 17.5], [6.3, 5.899, 19.147], [4.86, 1.926, 17.495], [9.994, 0.107, 21.761], [6.138, 1.457, 13.7], [2.151, 7.127, 18.411], [9.627, 5.023, 15.294], [8.892, 8.872, 19.098], [3.484, 7.326, 15.235], [9.041, 6.986, 14.478], [0.648, 8.293, 16.413], [2.042, 3.344, 15.398], [5.069, 5.845, 15.512], [10.257, 4.797, 12.901], [9.049, 0.911, 13.309], [8.533, 6.88, 12.011], [4.346, 2.7, 13.178], [9.999, 1.499, 17.455], [4.783, 4.464, 11.946], [3.354, 1.812, 15.138], [6.482, 2.494, 15.883], [7.738, 9.753, 13.908], [3.337, 8.915, 13.619], [5.42, 9.182, 13.545], [4.499, 0.104, 19.706]]}, "run_times": ["melt and quench of 2 cells with the learned potential PET-MAD, 64 runs (165 atoms): 2,137 to 4,841 s each on 4 vCPUs (AMD EPYC, Intel Xeon).", "r²SCAN relaxation, 127 runs (165 atoms): 140 to 736 s each on 16 vCPUs (AMD EPYC, Intel Xeon).", "HSE06 single point, 4 runs (165 atoms): 404 to 910 s each on 16 vCPUs (AMD EPYC, Intel Xeon)."]}